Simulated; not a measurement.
{"formula": "YCoNiGe2", "space_group": "I-4m2", "property": "magnetocrystalline anisotropy and orbital moments", "method": {"name": "r²SCAN with spin–orbit coupling, in the projected form, by second variation, summed by tetrahedra", "program": "dft", "known_error": "On 20 ferromagnetic metals in our tests, given their measured structures and orders, it had the measured easy direction for 16 and the anisotropy constant within a factor of two for 10, but another order can reverse its sign. r²SCAN has no unique form for spins that can tilt. On 60 random magnets with small cells, in the DFT code but with smearing, older PAW data and coarser k-meshes, the spin–orbit part in its multicollinear form, which we trust less, differed from the projected form's by a median of 21%, and had the other sign for 6. In the projected form, second variation came within 10% of self-consistent runs for 56 of the 58 of those that had both."}, "notes": ["The anisotropy is for 0 K, and includes the dipolar energy. We haven't tested the orbital moments against measurements.", "The remaining notes are on the crystal's structure and ground state.", "r²SCAN can give a metal moments that are too large, or that the real one lacks, and can choose the wrong order."], "structure": {"cell": {"a": 4.022, "c": 9.838}, "sites": [["Y", "2a", 0, 0, 0], ["Co", "2c", 0, 0.5, 0.25], ["Ni", "2d", 0, 0.5, 0.75], ["Ge", "4e", 0, 0, 0.3712]], "relaxed_in": "r²SCAN", "starting_structure": "a calculated one from the Alexandria database"}, "values": {"anisotropy_constant_MJ_per_m3": -0.24, "anisotropy_energy_meV_per_magnetic_atom": -0.12, "easy_plane_at_right_angles_to": "c", "direction_is_clear_of_the_k_point_error": true, "field_that_turns_it_out_of_the_plane_T": 2.9, "spin_magnetisation_T": 0.21, "orbital_moments_μB": {"spins along c": {"Co": 0.055, "Ni": 0.017}, "spins along a": {"Co": 0.056, "Ni": 0.006}}}, "ground_state": {"method": "r²SCAN", "program": "dft", "energy_above_hull_meV_per_atom": 0, "magnetic_order": "ferromagnetic"}, "notes_on_the_results": {"notes": ["Spin–orbit coupling is added to the collinear state by second variation. In r²SCAN the spin moments within atomic spheres are Co 1.24, Ni 0.26 μB.", "The spins lie in the plane at right angles to c. Along c they cost 0.118 meV per magnetic atom more, so K = −0.238 MJ/m³, to within about 0.005 from the k-points and how they are summed.", "In meV per magnetic atom, the energy along a less that along c is made of −0.109 from spin–orbit coupling in second variation with smearing, −0.005 from removing the smearing and −0.004 from the dipolar fields between the atoms (without a sample's shape). Half the change in each element's spin–orbit energy is Y −0.009, Co −0.056, Ni −0.071, Ge +0.029. That splits what two elements cause together equally between them, and would add up to the first part if second order were exact.", "Orbital moments are means over a site's atoms, projected on orthogonalised (Löwdin) atomic orbitals, in second variation, and positive where parallel to the atom's spin.", "As a magnet it has no easy axis, and so no magnetic hardness.", "The dipolar part is summed over the spin density of the run without spin–orbit coupling. It leaves out each atom's field on itself, taking an atom to be all the points that lie nearest to it. With touching spheres as the atoms, it would be −0.005 meV per magnetic atom, in place of −0.004.", "In its projected form, r²SCAN sees the spin density only along the direction that is being tested, so a tilt of the spins away from that direction has no exchange field.", "The finest k-mesh has 4,096 points. The directions' energies are summed on it by tetrahedra, which have no smearing but converge more slowly with the k-mesh. The density, the spin and orbital moments and the elements' shares have a Gaussian smearing of 0.1 eV. The PAW data and the cutoff, of 561 eV, are the defaults of the DFT code."]}, "run_times": {"this_property": ["r²SCAN single point (5 atoms, 512 k-points, spin-polarised): 14 s on 4 vCPUs (Intel Xeon).", "NumPy and SciPy, dipolar sum over the spin density: 2 s on 4 vCPUs (Intel Xeon).", "r²SCAN single point with force-theorem magnetic anisotropy, continued from the converged state, 2 runs (5 atoms, 512 k-points, spin-polarised): 40 s and 1.9 min (4,096-point k-mesh for the non-self-consistent bands) on 4 vCPUs (Intel Xeon).", "Together these used 12 vCPU-minutes."]}}